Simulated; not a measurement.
{"formula": "Pb2MoO5", "space_group": "C2/m", "property": "electronic permittivity and Born charges", "method": {"name": "HSE06 perturbation theory, with the ions held, on the structure from r²SCAN", "program": "dft", "known_error": "In our tests of HSE06 on 19 crystals without moments, the electronic permittivity was typically 2% from the measured one, and at worst 35% too low."}, "notes": ["Those differ slightly, which adds to the error of any difference between the runs, and can by itself fail a check.", "The indices and the reflectance, at normal incidence, hold well below the gap and above the vibrations, and the polarisability is by Clausius and Mossotti's relation. A single permittivity is a mean over directions, and the single index and the reflectance follow from the mean electronic permittivity. The principal indices are listed lowest first, and the birefringence is their spread.", "Tensors have x along a and y in the plane of a and b, and a Born tensor is that of the atom at its site's listed position, with a row for each direction of the field. An element's sites are numbered in the structure's order.", "The structure's stability wasn't tested in HSE06.", "The values leave out spin–orbit coupling.", "The remaining notes are on the crystal's structure and ground state.", "In a wide-gap oxide of Ti, V, Nb, Ta, Mo or W, the gap in r²SCAN is typically 0 to 15% below the measured edge of absorption, by our tests."], "caution": "Some of these results are doubtful; see the notes after them.", "values": {"electronic_permittivity": 4.19, "refractive_index": 2.05, "principal_refractive_indices": [2.007, 2.017, 2.118], "birefringence": 0.111, "reflectance_below_the_gap": 0.118, "electronic_polarisability_Å3_per_formula_unit": 17.2, "electronic_permittivity_tensor": [[4.19, 0, -0.22], [0, 4.07, 0], [-0.22, 0, 4.33]], "born_charges_e": [{"site": "Pb1", "mean": 3.41, "tensor": [[3.6, 0, -0.31], [0, 3.66, 0], [-0.68, 0, 2.98]]}, {"site": "Pb2", "mean": 3.08, "tensor": [[3.23, 0, -0.04], [0, 2.85, 0], [-0.26, 0, 3.15]]}, {"site": "Mo", "mean": 4.29, "tensor": [[4.35, 0, -0.64], [0, 3.7, 0], [0.49, 0, 4.83]]}, {"site": "O1", "mean": -2.73, "tensor": [[-2.17, 0, -0.03], [0, -3.24, 0], [-0.09, 0, -2.79]]}, {"site": "O2", "mean": -2.02, "tensor": [[-4.27, 0, -0.51], [0, -1.01, 0], [-0.66, 0, -0.79]]}, {"site": "O3", "mean": -2.17, "tensor": [[-1.02, 0, 0.15], [0, -1.04, 0], [0.03, 0, -4.44]]}, {"site": "O4", "mean": -1.93, "tensor": [[-1.86, -1.16, 0.69], [-1.04, -2.46, 0.66], [0.59, 0.83, -1.47]]}]}, "measured": ["Measured: refractive index 2.226 (mean index).", "Measured: refractive index 2.18 (single crystal, at 633 nm)."], "structure": {"cell": {"a": 14.26, "b": 5.818, "c": 7.358, "beta": 113.52}, "sites": [["Pb", "4i", 0.0122, 0, 0.2545], ["Pb", "4i", 0.364, 0, 0.8868], ["Mo", "4i", 0.3312, 0, 0.3395], ["O", "4g", 0, 0.247, 0], ["O", "4i", 0.2008, 0, 0.3031], ["O", "4i", 0.4102, 0, 0.599], ["O", "8j", 0.1449, 0.2578, 0.7795]], "relaxed_in": "r²SCAN", "starting_structure": "a measured one from the Crystallography Open Database"}, "ground_state": {"method": "r²SCAN", "program": "dft", "energy_above_hull_meV_per_atom": 0, "magnetic_order": "none"}, "notes_on_the_results": {"notes": ["The field's k-mesh was a little too coarse. So HSE06's response is corrected by two thirds of the change that r²SCAN shows from that mesh to a converged one, since HSE06's electronic permittivity changed by about that share in our tests. Uncorrected, the mean electronic permittivity is 4.13."]}, "run_times": {"this_property": ["HSE06 single point (16 atoms, 10 k-points): 8 s on 16 vCPUs (AMD EPYC).", "HSE06 DFPT permittivity and Born charges with their ground state (16 atoms, 10 k-points): 7.0 min on 16 vCPUs (AMD EPYC).", "r²SCAN DFPT permittivity and Born charges with their ground state (16 atoms, 10 k-points): 2.5 min on 4 vCPUs (Intel Xeon).", "r²SCAN DFPT permittivity and Born charges with their ground state (16 atoms, 36 k-points, further k-points of its own for the field's response): 18 s on 4 vCPUs (AMD EPYC 9R45).", "Together these used 2.1 vCPU-hours."]}}